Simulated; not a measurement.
{"formula": "Rh5ZnGa6", "space_group": "Immm", "property": "orbital make-up of the electronic states", "method": {"name": "r²SCAN, with Löwdin's projections of the states", "program": "our DFT code", "known_error": "In our tests on 61 crystals, our DFT code and VASP agreed within 0.05 eV on a centre and 1 point on a share nine times in ten, but another choice of orbitals often changes a share by 10 to 60% of itself, and typically moves a centre by 0.1 eV, or by 0.3 for an early metal's d and 0.7 for a metal's p."}, "notes": ["Our DFT code projects the states on free atoms' orbitals, made orthogonal by Löwdin's method, and our own script averages over energy, so counts and shares are approximate.", "A shell's centre is the mean energy of the middle 80% of its filled states, over all its element's atoms, and its marks are the means around their 10% and 90% points. Its count includes its share of the bonds, so a formally empty shell has one too.", "In our tests against measurement (in arXiv:1505.05245 and arXiv:2007.11150), r²SCAN put the d states of Zn and Cd 1.6 to 3.2 eV too high.", "Energies are from the Fermi level, and states are counted down to −12 eV, or −17 for Zn 3d, Ga 4s and Ga 4p. A shell may have gaps between its marks, so its centre is a mean and needn't be a level. Weight in a distant band can pull a mark far out, and the centre too.", "Densities of states are of both spins, and are converged to about 5%, except beside narrow peaks and in dips. Those at the Fermi level are averaged over about 0.1 eV, so beside a steep edge they take in its tail.", "The rest of the states lies in shells that aren't named, such as most elements' outer s, or in no orbital, as between the atoms. Most metals' empty p shells aren't projected on, so their neighbours' counts and shares take in part of that weight."], "structure": {"cell": {"a": 4.076, "b": 7.023, "c": 11.658}, "sites": [["Rh", "2a", 0, 0, 0], ["Rh", "4i", 0, 0, 0.3627], ["Rh", "4j", 0.5, 0, 0.18], ["Zn", "2d", 0.5, 0, 0.5], ["Ga", "4h", 0, 0.28, 0.5], ["Ga", "8l", 0, 0.2323, 0.1726]], "relaxed_in": "r²SCAN", "starting_structure": "a calculated one from the Alexandria database"}, "values": {"filled_shells": {"Rh 4d": {"electrons_per_atom": 8.4, "centre_eV": -3.0, "lower_mark_eV": -5.5, "upper_mark_eV": -1.4}, "Zn 3d": {"electrons_per_atom": 9.9, "centre_eV": -7.95, "lower_mark_eV": -8.3, "upper_mark_eV": -7.2}, "Ga 4s": {"electrons_per_atom": 1.0, "centre_eV": -7.93, "lower_mark_eV": -10.5, "upper_mark_eV": -3.8}, "Ga 4p": {"electrons_per_atom": 2.1, "centre_eV": -4.75, "lower_mark_eV": -9.0, "upper_mark_eV": -1.3}}, "states_at_the_fermi_level_per_eV_per_atom": 0.25, "mean_states_per_eV_per_atom_in_ranges_from_the_fermi_level": {"−1.5 to 0 eV": 0.38, "−0.3 to 0 eV": 0.25, "0 to 0.3 eV": 0.33, "0 to 1.5 eV": 0.37}, "shares_at_the_fermi_level_percent": {"Rh 4d": 52, "Ga 4p": 32, "Ga 4s": 9, "the rest": 6}, "states_at_the_fermi_level_per_eV_per_atom_of_its_element": {"Rh 4d": 0.31, "Zn 3d": 0.01, "Ga 4s": 0.047, "Ga 4p": 0.16}}, "ground_state": {"method": "r²SCAN", "program": "our DFT code", "energy_above_hull_meV_per_atom": 83, "magnetic_order": "none"}, "notes_on_the_results": {"notes": ["Within 1.5 eV of the Fermi level the density of states, per eV and atom and averaged over about 0.1 eV, is highest (0.69) at the lower end of that range. Within 1.5 eV of the Fermi level it is lowest (0.23) at −0.10 eV."]}, "run_times": {"this_property": ["Our DFT code, r²SCAN single point with density of states (12 atoms, 9×9×9 k-mesh, 17×17×17 k-mesh for the density of states): 93 s on 16 vCPUs (AMD EPYC)."]}}